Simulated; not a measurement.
{"formula": "Hg3GeTe2F6", "space_group": "C2/m", "property": "Bader charges", "method": {"name": "r²SCAN+rVV10, with Bader's analysis of the density", "program": "our DFT code", "known_error": "In our tests on over 100 crystals, our DFT code's and VASP's mean charges of an element differed by 0.01 e in the median, and by about 0.3 e at most, in perchlorates, where our DFT code's match a calculation with all the electrons."}, "notes": ["A Bader charge is not an oxidation state: in a salt it's usually smaller, and in an alloy it also counts how the atoms share the space.", "Our own script averages the atoms' charges, and gives any maximum of the density on a bond between two like atoms of a non-metal or metalloid to those atoms.", "The values leave out spin–orbit coupling.", "The remaining notes are on the crystal's structure and ground state.", "The gap of a halide in r²SCAN+rVV10 is typically 25 to 35% too narrow, by our tests."], "structure": {"cell": {"a": 13.348, "b": 7.095, "c": 4.995, "beta": 99.93}, "sites": [["Hg", "2a", 0, 0, 0], ["Hg", "4f", 0.25, 0.25, 0.5], ["Ge", "2d", 0, 0.5, 0.5], ["Te", "4i", 0.2015, 0, 0.1006], ["F", "4i", 0.401, 0, 0.7053], ["F", "8j", 0.0682, 0.3166, 0.7097]], "relaxed_in": "r²SCAN+rVV10", "starting_structure": "a calculated one from the Alexandria database"}, "values": {"mean_charges_e": {"Hg": 0.45, "Ge": 2.78, "Te": 0.22, "F": -0.76}, "mean_basin_volumes_Å3": {"Hg": 25.7, "Ge": 5.5, "Te": 31.1, "F": 14.6}}, "ground_state": {"method": "r²SCAN+rVV10", "program": "our DFT code", "energy_above_hull_meV_per_atom": 0, "magnetic_order": "none"}, "run_times": {"this_property": ["Our DFT code, r²SCAN+rVV10 single point with Bader charges (12 atoms, 192 k-points): 20 s on 16 vCPUs (Intel Xeon)."]}}